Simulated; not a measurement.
{"formula": "RbNiPu2S4", "space_group": "Cmcm", "property": "band gap", "method": {"name": "HSE06, without phonons or spin–orbit coupling", "program": "dft", "known_error": "We have no test on such magnets, and in our tests on four magnetic dioxides of actinides HSE06 missed the measured gap by 0.3 eV on average."}, "notes": ["The least direct gap is taken within one spin.", "HSE06 can open a false gap in a magnetic chalcogenide, pnictide or intermetallic compound of V, Cr, Fe, Co or Ni that is really a metal, or make a real gap far too wide: in one of our tests three times the measured one.", "HSE06 with spin–orbit coupling isn't set up here for magnets.", "Spin–orbit coupling, which is left out, splits a partly filled f shell, and may change this gap markedly.", "Coordinates of k are in the reciprocal axes of the conventional cell.", "The remaining notes are on the crystal's structure and ground state.", "A partly filled 5f shell has several states in r²SCAN, and a calculation can end in one that is up to 0.1 eV per atom above the lowest, with another gap and another ranking of the magnetic orders. In our tests, r²SCAN's volumes for metals with moments on plutonium ran from 6% too small to 10% too large.", "The ground state's moments on plutonium are the spins alone, without the orbital moments that spin–orbit coupling brings. The real moments on plutonium, and their order, may be quite different, and in many such metals they vanish.", "DFT can miss strong correlation in the 5f bands of plutonium, so the real states at the Fermi level may be quite different.", "Without a U, r²SCAN can turn an insulating sulfide or selenide with moments into a metal, as r²SCAN did GaV₄S₈ in our tests, though most such metals had no gap in HSE06 either.", "r²SCAN can give a metal moments that are too large, or that the real one lacks, and can choose the wrong order."], "caution": "The crystal's structure or ground state is in some doubt; see the notes after the results.", "values": {"band_gap_eV": 0.13, "gap_type": "indirect", "valence_top_at": "Γ", "conduction_bottom_at": "zone-boundary point k = (0, 1, 0)", "least_direct_gap_eV": 0.58, "least_direct_gap_at": "zone-boundary point k = (0, 1, 0)", "band_gap_with_spin_orbit_eV": null}, "structure": {"cell": {"a": 4.022, "b": 14.004, "c": 13.697}, "sites": [["Rb", "4c", 0, 0.1034, 0.25], ["Ni", "4c", 0, 0.836, 0.25], ["Pu", "8f", 0, 0.3658, 0.0583], ["S", "4a", 0, 0, 0], ["S", "4c", 0, 0.4162, 0.25], ["S", "8f", 0, 0.2575, 0.6136]], "relaxed_in": "r²SCAN", "starting_structure": "a calculated one from the Alexandria database"}, "ground_state": {"method": "r²SCAN", "program": "dft", "energy_above_hull_meV_per_atom": 0, "band_gap_eV": 0.0, "band_gap_with_spin_orbit_eV": 0.0, "magnetic_order": "ferrimagnetic", "kind_of_order_is_decided_in_this_method": false}, "notes_on_the_results": {"notes": ["Both edges belong to the majority spin.", "The remaining notes are on the crystal's structure and ground state.", "The magnetic order is undecided, since the lowest states are too close to rank with confidence."]}, "run_times": {"this_property": ["HSE06 single point with band energies, 3 runs (16 atoms, 40 k-points, spin-polarised): from 7.0 min to 14 min (both of those: bands at 6 k-points) on 32 vCPUs (Intel Xeon), summing to 31 min.", "PBEsol+U single point, 2 runs (16 atoms, 10 k-points, spin-polarised): 18 to 43 s each on 4 vCPUs (Intel Xeon).", "PBEsol+U search for the lowest filling of the orbitals (16 atoms, 10 k-points, spin-polarised, light settings): 2.5 min on 4 vCPUs (Intel Xeon).", "Together these used 17 vCPU-hours."]}}